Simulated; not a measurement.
{"formula": "Sr2SnO4", "space_group": "P4_2/ncm", "property": "Seebeck coefficient against doping and temperature", "of": {"carriers": "electrons"}, "method": {"name": "Boltzmann equation at a constant relaxation time, on r²SCAN's bands with spin–orbit coupling", "program": "The DFT code and BoltzTraP2 26.3.1", "known_error": "In our only tests with gaps over 1 eV in r²SCAN, on three oxides and TiCoSb, whose gaps reach 2.2 eV, it fell short of all 14 measured coefficients, typically by a third. Our checks add no k-points between the lines that a note describes, so a value can occasionally be off by several times what they show, above all where many bands cross near an edge, as in a supercell."}, "notes": ["Each mass is that of one parabolic band with as many electrons and the same conductivity or Seebeck coefficient.", "The values without an axis are for grains of all orientations side by side.", "While one sign of carrier conducts, the coefficient depends on how the relaxation time changes with energy, and not on its length. The second set of values has scattering in proportion to the density of states, which in doped crystals missed measurements by more, nearly always falling short, and sometimes had the wrong sign.", "The highest power factor is sought among the dopings of 10¹⁷ to 10²¹ per cm³ that give the coefficient the carriers' own sign, and leave the Fermi level within 0.5 eV of the gap.", "Doping only moves the Fermi level in the static crystal's bands, which is crude at 10²¹ per cm³. Phonon drag and polarons are left out, and whether the crystal can be so doped or so heated isn't calculated.", "The remaining notes are on the crystal's structure and ground state.", "The gap in r²SCAN is typically 20 to 30% too narrow, by our tests."], "caution": "Some of these results are doubtful; see the notes after them.", "values": {"net_doping_per_cm3": [1e+18, 1e+19, 1e+20, 1e+21], "seebeck_coefficient_microvolt_per_K": {"300 K": [-377, -189, -57, null], "600 K": [-468, -273, -107, null], "900 K": [-522, -326, -148, null]}, "seebeck_coefficient_with_scattering_by_density_of_states_microvolt_per_K": {"300 K": [-331, -148, -34, null], "600 K": [-419, -226, -70, null], "900 K": [-470, -274, -101, null]}, "seebeck_coefficient_by_axis_microvolt_per_K": {"a": {"300 K": [-377, -189, -58, null], "600 K": [-469, -275, -109, null], "900 K": [-525, -328, -150, null]}, "c": {"300 K": [-375, -187, -54, null], "600 K": [-464, -269, -103, null], "900 K": [-516, -319, -139, null]}}, "conductivity_over_relaxation_time_1e18_per_ohm_m_s": {"300 K": [0.069, 0.69, 6.4, null], "600 K": [0.067, 0.66, 6.3, null], "900 K": [0.064, 0.64, 6.1, null]}, "conductivity_over_relaxation_time_by_axis_1e18_per_ohm_m_s": {"a": {"300 K": [0.076, 0.76, 7.2, null], "600 K": [0.074, 0.74, 7.1, null], "900 K": [0.072, 0.72, 7.0, null]}, "c": {"300 K": [0.055, 0.54, 4.9, null], "600 K": [0.052, 0.51, 4.7, null], "900 K": [0.049, 0.48, 4.5, null]}}, "fermi_level_above_the_conduction_band_bottom_eV": {"300 K": [-0.05, 0.02, 0.18, null], "600 K": [-0.15, -0.02, 0.17, null], "900 K": [-0.28, -0.09, 0.15, null]}, "conductivity_mass_in_electron_masses": {"300 K": [0.41, 0.41, 0.44, null], "600 K": [0.42, 0.42, 0.45, null], "900 K": [0.44, 0.44, 0.46, null]}, "seebeck_mass_in_electron_masses": {"300 K": [0.4, 0.4, 0.42, null], "600 K": [0.41, 0.41, 0.42, null], "900 K": [0.42, 0.42, 0.43, null]}, "highest_power_factor_over_relaxation_time_1e10_W_per_m_K2_s": {"300 K": 2.6, "600 K": 7.4, "900 K": 13}, "doping_at_that_power_factor_per_cm3": {"300 K": 2e+19, "600 K": 7e+19, "900 K": 1e+20}, "seebeck_coefficient_at_that_power_factor_microvolt_per_K": {"300 K": -132, "600 K": -132, "900 K": -130}, "gap_of_these_bands_eV": 3.62}, "structure": {"origin_choice": 2, "cell": {"a": 5.772, "c": 12.503}, "sites": [["Sr", "8i", 0.0116, 0.0116, 0.1468], ["Sn", "4c", 0, 0, 0.5], ["O", "4a", 0.75, 0.25, 0], ["O", "4e", 0.25, 0.25, 0.4753], ["O", "8i", 0.0364, 0.0364, 0.6628]], "relaxed_in": "r²SCAN", "starting_structure": "a calculated one from the Materials Project"}, "ground_state": {"method": "r²SCAN", "program": "dft", "energy_above_hull_meV_per_atom": 0, "magnetic_order": "none"}, "notes_on_the_results": {"notes": ["The bands have a gap of 3.62 eV, against a gap of 3.62 eV without spin–orbit coupling.", "The sums count the calculated bands' states within 1.2 eV of the band edges, with BoltzTraP2's limit on the Fermi function's argument (fd._FD_XMAX) set to 60. For the second set, our script finds the mean squared velocity at each energy in bins of 0.005 meV, on up to eight randomly shifted k-meshes.", "BoltzTraP2 interpolated the bands from 234 k-points that symmetry leaves distinct, and misses further points near the edges by about 2 meV. The crystal's lattice planes lie up to 12.5 Å apart, so each k-point near a band edge was put on a line of 16 across the zone, at right angles to those planes. As a check, the sums were repeated with lines of half as many, and with a Fourier series that is smoother from one line to the next, each time with other random shifts. That changes the given tables of Seebeck coefficients and conductivities by 2% or less, with a coefficient's size taken as at least 86 μV/K and at most 500.", "A null Seebeck coefficient at one doping is where the Fermi level would lie over 0.5 eV beyond the gap, which wasn't calculated."]}, "run_times": {"this_property": ["r²SCAN+SOC single point with band energies, 5 runs (28 atoms, 32 k-points): from 29 s (bands at 19 k-points) to 3.6 min (bands at 93 k-points) on 16 vCPUs, summing to 7.0 min.", "BoltzTraP2, band interpolation and Boltzmann transport, 3 runs (28 atoms, 27 bands): from 30 s to 35 s (both of those: 234 irreducible k-points) on 4 vCPUs (AMD EPYC), summing to 97 s.", "Together these used 2.0 vCPU-hours."]}}